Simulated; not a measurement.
{"formula": "Ti3VAl2N2", "space_group": "P3m1", "property": "magnetic moments under pressure", "method": {"name": "r²SCAN, from cells of slightly less and more volume with the shape and atoms relaxed, at 0 K", "program": "dft", "known_error": "In our tests of r²SCAN on three strongly magnetic metals, the net moment's fall with pressure was within 12% of the measured one in two of them, but three times too small in YFe₂, and in 29 crystals whose d ln m/d ln V was 1 or more, another meta-GGA found no magnetic order in half, and typically differed by a factor of two in the rest."}, "notes": ["The remaining notes are on the crystal's structure and ground state.", "r²SCAN can give a metal moments that are too large, or that the real one lacks, and can choose the wrong order."], "structure": {"cell": {"a": 2.95, "c": 13.503}, "sites": [["Ti", "1a", 0, 0, 0], ["Ti", "1a", 0, 0, 0.3329], ["Ti", "1b", "1/3", "2/3", 0.5074], ["V", "1b", "1/3", "2/3", 0.8329], ["Al", "1a", 0, 0, 0.6743], ["Al", "1b", "1/3", "2/3", 0.1666], ["N", "1c", "2/3", "1/3", 0.4199], ["N", "1c", "2/3", "1/3", 0.9146]], "relaxed_in": "r²SCAN", "starting_structure": "a calculated one, made by putting other elements into a structure from the Materials Project or the Crystallography Open Database and relaxing it with the learned potential PET-OMat"}, "values": {"log_moment_slope_with_log_volume": 5.39, "hydrostatic_bulk_modulus_GPa": 164}, "ground_state": {"method": "r²SCAN", "program": "dft", "energy_above_hull_meV_per_atom": 36, "magnetic_order": "antiferromagnetic"}, "notes_on_the_results": {"notes": ["With 2% less and more volume (steps of 0.02 in ln V), and the shape and atoms relaxed, in the same magnetic order, the pressure changes by +3.43 and −3.15 GPa, which is a bulk modulus of 164 GPa. Each 1% of volume changes a by 0.34% and c by 0.32%.", "The integral of the spin density's size, which is 0.15 μB per atom, changes by −11.17% when squeezed and by +10.40% when stretched, so d ln m/d ln V is 5.39."]}, "run_times": {"this_property": ["r²SCAN relaxation in a fixed cell, 7 runs (16 atoms, 480 k-points, spin-polarised): from 48 s (1 step) to 89 s (4 steps) on 16 vCPUs, summing to 7.8 min."]}}